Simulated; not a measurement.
{"series": "SiCl3OH* → SiCl3* + OH*, on the clean faces of conductors", "what_changes": "the face", "about": "These values are gathered from the members' own records, and the series may have further members that aren't given here. A pair of members is compared in the methods that have both. The methods disagree on it if two put it in opposite orders, each by more than any stated margin, and it's otherwise too close to tell if one is within that margin. Signs are counted likewise. A percentage is null where the mean size is within the margin. Agreement between methods doesn't show that they're right.", "quantities": [{"quantity": "the reaction's energy, in eV", "methods_and_checks": ["Plane-wave PAW DFT. rev-vdW-DF2 made the structures and vibrations, from starts that learned potentials proposed, and r²SCAN+rVV10, optB88-vdW and RPBE are single points on those structures. optB88-vdW is close kin to rev-vdW-DF2, so their agreement shows little, and RPBE has no dispersion, so it binds large fragments too weakly. A star marks what is adsorbed. Each fragment is alone in its cell on a clean face, where a film that grows is crowded and rough. Energies are electronic, with no zero-point energy unless they say so. Against 9 binding energies of H, O and small molecules on Ru, Rh and Ir, derived from measurements, the mean absolute error was 0.33 eV (29% of the mean size) in rev-vdW-DF2, 0.49 (43%) in r²SCAN+rVV10, 0.33 (29%) in optB88-vdW and 0.29 (25%) in RPBE. In rev-vdW-DF2, all of them were too strong. RPBE's error is mostly that of NH₃ and two alkanes, which it binds too weakly or not at all. In rev-vdW-DF2, 7 differences between them of over 0.2 eV (0.61 on average) were 25% off, and 100% had the right sign. So rev-vdW-DF2 missed our pass mark (0.2 eV and 25%, with differences under 50% off and 85% right in sign). Trends between faces are barely tested. No measured case had a halogen, a precursor or a large ligand, or was on Mo or a compound."], "members": [{"member": "CsCl-type RuSi(110)", "note": "SiCl3OH* is taken as it lands from the gas, with no full bond from its Si to the slab. A form with one may be much lower, and may be the one in which it lands on another face.", "rev-vdW-DF2": -0.43, "r²SCAN+rVV10": -0.27, "optB88-vdW": -0.53, "RPBE": -0.41}, {"member": "Mo₃Si(110)", "note": "SiCl3OH* is taken as it lands from the gas, with no full bond from its Si to the slab. A form with one may be much lower, and may be the one in which it lands on another face.", "rev-vdW-DF2": -0.66, "r²SCAN+rVV10": -0.44, "optB88-vdW": -0.61, "RPBE": -0.51}, {"member": "Mo₅Si₃(110)", "note": "SiCl3OH* is taken as it lands from the gas, with no full bond from its Si to the slab. A form with one may be much lower, and may be the one in which it lands on another face.", "rev-vdW-DF2": -0.79, "r²SCAN+rVV10": -0.72, "optB88-vdW": -0.73, "RPBE": -0.16}, {"member": "hexagonal MoSi₂(10-11)", "note": "SiCl3OH* is taken as it lands from the gas, with no full bond from its Si to the slab. A form with one may be much lower, and may be the one in which it lands on another face.", "rev-vdW-DF2": -0.38, "r²SCAN+rVV10": -0.43, "optB88-vdW": -0.37, "RPBE": 0.01}, {"member": "tetragonal MoSi₂(110)", "rev-vdW-DF2": 0.17, "r²SCAN+rVV10": 0.21, "optB88-vdW": 0.22, "RPBE": 0.16}, {"member": "tetragonal MoSi₂(112)", "note": "SiCl3OH* is taken as it lands from the gas, with no full bond from its Si to the slab. A form with one may be much lower, and may be the one in which it lands on another face.", "rev-vdW-DF2": -1.02, "r²SCAN+rVV10": -1.08, "optB88-vdW": -1.03, "RPBE": -1.0}, {"member": "tetragonal WSi₂(112)", "note": "SiCl3OH* is taken as it lands from the gas, with no full bond from its Si to the slab. A form with one may be much lower, and may be the one in which it lands on another face.", "rev-vdW-DF2": -1.12, "r²SCAN+rVV10": -1.19, "optB88-vdW": -1.13, "RPBE": -1.09}], "agreement": {"margin": 0.05, "all methods but RPBE": {"on_each_member's_sign": {"agree": 7, "disagree": 0}, "on_each_pair's_order": {"agree": 19, "disagree": 1, "too_close_to_tell": 1}}, "all methods": {"on_each_member's_sign": {"agree": 6, "disagree": 0, "too_close_to_tell": 1}, "on_each_pair's_order": {"agree": 17, "disagree": 3, "too_close_to_tell": 1}}, "r²SCAN+rVV10 against rev-vdW-DF2": {"on_each_member's_sign": {"agree": 7, "disagree": 0}, "on_each_pair's_order": {"agree": 19, "disagree": 0, "too_close_to_tell": 2}, "mean_difference": 0.0443, "mean_absolute_difference_as_percent_of_the_mean_size": 14.7, "mean_absolute_difference_in_changes_between_members_as_percent_of_their_mean_size": 26.0}, "optB88-vdW against rev-vdW-DF2": {"on_each_member's_sign": {"agree": 7, "disagree": 0}, "on_each_pair's_order": {"agree": 20, "disagree": 0, "too_close_to_tell": 1}, "mean_difference": 0.00714, "mean_absolute_difference_as_percent_of_the_mean_size": 6.3, "mean_absolute_difference_in_changes_between_members_as_percent_of_their_mean_size": 12.0}, "RPBE against rev-vdW-DF2": {"on_each_member's_sign": {"agree": 6, "disagree": 0, "too_close_to_tell": 1}, "on_each_pair's_order": {"agree": 18, "disagree": 2, "too_close_to_tell": 1}, "mean_difference": 0.176, "mean_absolute_difference_as_percent_of_the_mean_size": 27.4, "mean_absolute_difference_in_changes_between_members_as_percent_of_their_mean_size": 50.6}}}, {"quantity": "the barrier, as the rise from the reactants to the highest of them, the top and the products, in eV", "methods_and_checks": ["Plane-wave PAW DFT. rev-vdW-DF2 made the structures and vibrations, from starts that learned potentials proposed, and r²SCAN+rVV10, optB88-vdW and RPBE are single points on those structures. optB88-vdW is close kin to rev-vdW-DF2, so their agreement shows little, and RPBE has no dispersion, so it binds large fragments too weakly. A star marks what is adsorbed. Each fragment is alone in its cell on a clean face, where a film that grows is crowded and rough. Energies are electronic, with no zero-point energy unless they say so. Against 15 barriers of small molecules on Ru, Rh, Ir and NiAl, derived from measurements (three are those of functionals that match molecular beams, one of them RPBE), the mean absolute error was 0.41 eV (46% of the mean size) in rev-vdW-DF2, 0.50 (55%) in r²SCAN+rVV10, 0.35 (39%) in optB88-vdW and 0.16 (18%) in RPBE. On average rev-vdW-DF2 put the 7 from the gas 0.56 eV (77%) too low, the 5 splittings on the surface 0.29 eV (31%) too low and the 3 recombinations 0.28 eV (22%) too high. In rev-vdW-DF2, 29 differences between them of over 0.2 eV (0.87 on average) were 58% off, and 86% had the right sign. So rev-vdW-DF2 missed our pass mark (0.2 eV and 25%, with differences under 50% off and 85% right in sign). RPBE met it. Trends between faces are barely tested. No measured case had a halogen, a precursor or a large ligand, or was on Mo or a silicide."], "members": [{"member": "CsCl-type RuSi(110)", "note": "The reactants are still whole on both sides of this saddle, so it only changes how they're bound. SiCl3OH* is taken as it lands from the gas, with no full bond from its Si to the slab. A form with one may be much lower, and may be the one in which it lands on another face.", "rev-vdW-DF2": 0.74, "r²SCAN+rVV10": 0.84, "optB88-vdW": 0.78, "RPBE": 0.97}, {"member": "Mo₃Si(110)", "note": "SiCl3OH* is taken as it lands from the gas, with no full bond from its Si to the slab. A form with one may be much lower, and may be the one in which it lands on another face. ", "rev-vdW-DF2": 0.27, "r²SCAN+rVV10": 0.45, "optB88-vdW": 0.3, "RPBE": 0.6}, {"member": "Mo₅Si₃(110)", "note": "The saddle's mode hardly changes the reacting O–Si distance, so it's mainly another motion, such as a turn, a slide or an approach to the slab. SiCl3OH* is taken as it lands from the gas, with no full bond from its Si to the slab. A form with one may be much lower, and may be the one in which it lands on another face.", "r²SCAN+rVV10": 0.71, "optB88-vdW": 0.75, "RPBE": 0.86}, {"member": "hexagonal MoSi₂(10-11)", "note": "SiCl3OH* is taken as it lands from the gas, with no full bond from its Si to the slab. A form with one may be much lower, and may be the one in which it lands on another face.", "rev-vdW-DF2": 0.65, "optB88-vdW": 0.7, "RPBE": 0.93}, {"member": "tetragonal MoSi₂(110)", "rev-vdW-DF2": 0.97, "r²SCAN+rVV10": 0.94, "optB88-vdW": 0.92, "RPBE": 0.81}, {"member": "tetragonal MoSi₂(112)", "note": "SiCl3OH* is taken as it lands from the gas, with no full bond from its Si to the slab. A form with one may be much lower, and may be the one in which it lands on another face.", "rev-vdW-DF2": 0.79, "r²SCAN+rVV10": 0.93, "optB88-vdW": 0.78, "RPBE": 1.06}, {"member": "tetragonal WSi₂(112)", "note": "The saddle's mode hardly changes the reacting O–Si distance, so it's mainly another motion, such as a turn, a slide or an approach to the slab. SiCl3OH* is taken as it lands from the gas, with no full bond from its Si to the slab. A form with one may be much lower, and may be the one in which it lands on another face.", "rev-vdW-DF2": 0.63, "r²SCAN+rVV10": 0.81, "optB88-vdW": 0.63, "RPBE": 0.81}]}]}